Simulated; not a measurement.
{"formula": "Ba2Pt4In3Sb", "space_group": "P-4m2", "property": "orbital make-up of the electronic states", "method": {"name": "r²SCAN, with Löwdin's projections of the states", "program": "our DFT code", "known_error": "In our tests on 61 crystals, our DFT code and VASP agreed within 0.05 eV on a centre and 1 point on a share nine times in ten, but another choice of orbitals often changes a share by 10 to 60% of itself, and typically moves a centre by 0.1 eV, or by 0.3 for an early metal's d and 0.7 for a metal's p."}, "notes": ["Our DFT code projects the states on free atoms' orbitals, made orthogonal by Löwdin's method, and our own script averages over energy, so counts and shares are approximate.", "A shell's centre is the mean energy of the middle 80% of its filled states, over all its element's atoms, and its marks are the means around their 10% and 90% points. Its count includes its share of the bonds, so a formally empty shell has one too.", "Energies are from the Fermi level, and states are counted down to −12 eV, or −17 for Ba 5p, In 5s, In 5p, Sb 5s and Sb 5p. A shell may have gaps between its marks, so its centre is a mean and needn't be a level. Weight in a distant band can pull a mark far out, and the centre too.", "Densities of states are of both spins, and are converged to about 5%, except beside narrow peaks and in dips. Those at the Fermi level are averaged over about 0.1 eV, so beside a steep edge they take in its tail.", "The rest of the states lies in shells that aren't named, such as most elements' outer s, or in no orbital, as between the atoms. Most metals' empty p shells aren't projected on, so their neighbours' counts and shares take in part of that weight.", "The empty d shell of Ba is projected on for the shares, and not for the counts.", "The d shell of Ba is wide enough to take in part of the neighbours' states, so its weight at the Fermi level can be too high.", "These states are calculated without spin–orbit coupling, which would split Ba 5p, In 5p, Pt 5d and Sb 5p."], "structure": {"cell": {"a": 4.835, "c": 10.458}, "sites": [["Ba", "2g", 0, 0.5, 0.2394], ["Pt", "1a", 0, 0, 0], ["Pt", "1b", 0.5, 0.5, 0], ["Pt", "2g", 0, 0.5, 0.6192], ["In", "1c", 0.5, 0.5, 0.5], ["In", "2g", 0, 0.5, 0.8797], ["Sb", "1d", 0, 0, 0.5]], "relaxed_in": "r²SCAN", "starting_structure": "a calculated one from the Alexandria database"}, "values": {"filled_shells": {"Ba 5p": {"electrons_per_atom": 6.0, "centre_eV": -13.54, "lower_mark_eV": -13.7, "upper_mark_eV": -12.8}, "Pt 5d": {"electrons_per_atom": 9.2, "centre_eV": -3.05, "lower_mark_eV": -4.5, "upper_mark_eV": -1.8}, "In 5s": {"electrons_per_atom": 1.4, "centre_eV": -5.71, "lower_mark_eV": -7.5, "upper_mark_eV": -1.2}, "In 5p": {"electrons_per_atom": 2.1, "centre_eV": -3.02, "lower_mark_eV": -7.5, "upper_mark_eV": -0.4}, "Sb 5s": {"electrons_per_atom": 1.6, "centre_eV": -9.76, "lower_mark_eV": -10.9, "upper_mark_eV": -3.7}, "Sb 5p": {"electrons_per_atom": 3.5, "centre_eV": -3.51, "lower_mark_eV": -6.4, "upper_mark_eV": -0.6}}, "states_at_the_fermi_level_per_eV_per_atom": 0.37, "mean_states_per_eV_per_atom_in_ranges_from_the_fermi_level": {"−1.5 to 0 eV": 0.43, "−0.3 to 0 eV": 0.37, "0 to 0.3 eV": 0.4, "0 to 1.5 eV": 0.47}, "shares_at_the_fermi_level_percent": {"In 5p": 33, "Pt 5d": 22, "Ba 5d": 18, "Sb 5p": 8, "In 5s": 7, "Sb 5s": 1, "the rest": 11}, "states_at_the_fermi_level_per_eV_per_atom_of_its_element": {"Ba 5d": 0.32, "Pt 5d": 0.2, "In 5s": 0.089, "In 5p": 0.41, "Sb 5s": 0.034, "Sb 5p": 0.28}}, "ground_state": {"method": "r²SCAN", "program": "our DFT code", "energy_above_hull_meV_per_atom": 23, "magnetic_order": "none"}, "notes_on_the_results": {"notes": ["Within 1.5 eV of the Fermi level the density of states, per eV and atom and averaged over about 0.1 eV, is highest (0.71) at −0.90 eV. It stays above half of that from −1.08 to −0.12 eV. Within 1.5 eV of the Fermi level it is lowest (0.26) at −1.20 eV."]}, "run_times": {"this_property": ["Our DFT code, r²SCAN single point with density of states, 2 runs (10 atoms, 256 k-points, 1,372-point k-mesh for the density of states): 32 to 45 s each on 16 vCPUs (AMD EPYC).", "Of these, the runs added for the analysis of the shells (methods run: r²SCAN) used 8.5 vCPU-minutes.", "Of these, the runs added for the analysis of the Fermi level (methods run: r²SCAN) used 12 vCPU-minutes.", "A calculation may also rest on runs that weren't added for it."]}}